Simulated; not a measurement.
{"formula": "LaZnAsO", "space_group": "P4/nmm", "property": "Seebeck coefficient against doping and temperature", "of": {"carriers": "holes"}, "method": {"name": "Boltzmann equation at a constant relaxation time, on r²SCAN's bands with spin–orbit coupling", "program": "The DFT code and BoltzTraP2 26.3.1", "known_error": "In our tests on 18 doped crystals with gaps under 1 eV in r²SCAN, it missed 76 measured coefficients by 24 μV/K in the median, and nine in ten by under 100. Our checks add no k-points between the lines that a note describes, so a value can occasionally be off by several times what they show, above all where many bands cross near an edge, as in a supercell."}, "notes": ["Each mass is that of one parabolic band with as many holes and the same conductivity or Seebeck coefficient. Those are of the holes alone, and count the undoped crystal's own among them.", "The values without an axis are for grains of all orientations side by side.", "While one sign of carrier conducts, the coefficient depends on how the relaxation time changes with energy, and not on its length. The second set of values has scattering in proportion to the density of states, which in doped crystals missed measurements by more, nearly always falling short, and sometimes had the wrong sign.", "Doping only moves the Fermi level in the static crystal's bands, which is crude at 10²¹ per cm³. Phonon drag and polarons are left out, and whether the crystal can be so doped or so heated isn't calculated."], "caution": "Some of these results are doubtful; see the notes after them.", "values": {"net_doping_per_cm3": [1e+18, 1e+19, 1e+20, 1e+21], "seebeck_coefficient_microvolt_per_K": {"300 K": [453, 266, 132, 44], "600 K": [594, 399, 221, 80], "900 K": [364, 462, 276, 109]}, "seebeck_coefficient_with_scattering_by_density_of_states_microvolt_per_K": {"300 K": [360, 172, 54, 29], "600 K": [482, 292, 130, 54], "900 K": [-128, 350, 192, 76]}, "seebeck_coefficient_by_axis_microvolt_per_K": {"a": {"300 K": [454, 267, 134, 45], "600 K": [596, 402, 223, 82], "900 K": [367, 464, 278, 110]}, "c": {"300 K": [442, 254, 111, 11], "600 K": [559, 364, 184, 32], "900 K": [294, 415, 229, 66]}}, "conductivity_over_relaxation_time_1e18_per_ohm_m_s": {"300 K": [0.054, 0.52, 4.5, 38], "600 K": [0.045, 0.45, 4.3, 37], "900 K": [0.06, 0.41, 4.0, 36]}, "conductivity_over_relaxation_time_by_axis_1e18_per_ohm_m_s": {"a": {"300 K": [0.075, 0.72, 6.3, 55], "600 K": [0.063, 0.63, 6.0, 54], "900 K": [0.085, 0.59, 5.7, 52]}, "c": {"300 K": [0.012, 0.11, 0.86, 4.0], "600 K": [0.0081, 0.079, 0.7, 3.5], "900 K": [0.0093, 0.061, 0.56, 3.2]}}, "undoped_seebeck_coefficient_microvolt_per_K": {"600 K": -266, "900 K": -177}, "undoped_seebeck_coefficient_with_scattering_by_density_of_states_microvolt_per_K": {"600 K": -594, "900 K": -427}, "undoped_seebeck_coefficient_by_axis_microvolt_per_K": {"a": {"600 K": -263, "900 K": -174}, "c": {"600 K": -300, "900 K": -215}}, "undoped_conductivity_over_relaxation_time_1e18_per_ohm_m_s": {"600 K": 0.0022, "900 K": 0.054}, "undoped_conductivity_over_relaxation_time_by_axis_1e18_per_ohm_m_s": {"a": {"600 K": 0.0031, "900 K": 0.076}, "c": {"600 K": 0.00043, "900 K": 0.009}}, "undoped_carriers_of_each_sign_per_cm3": {"600 K": 1.5e+16, "900 K": 4e+17}, "fermi_level_below_the_valence_band_top_eV": {"300 K": [-0.06, 0.0, 0.09, 0.29], "600 K": [-0.21, -0.08, 0.05, 0.28], "900 K": [-0.36, -0.2, 0.0, 0.27]}, "conductivity_mass_in_electron_masses": {"300 K": [0.53, 0.54, 0.63, 0.74], "600 K": [0.63, 0.63, 0.66, 0.76], "900 K": [0.68, 0.69, 0.7, 0.78]}, "seebeck_mass_in_electron_masses": {"300 K": [0.73, 0.78, 1.1, 1.5], "600 K": [1.1, 1.1, 1.2, 1.4], "900 K": [1.2, 1.3, 1.3, 1.3]}, "highest_power_factor_over_relaxation_time_1e10_W_per_m_K2_s": {"300 K": 9.2, "600 K": 28, "900 K": 46}, "doping_at_that_power_factor_per_cm3": {"300 K": 3e+20, "600 K": 4e+20, "900 K": 6e+20}, "seebeck_coefficient_at_that_power_factor_microvolt_per_K": {"300 K": 84, "600 K": 125, "900 K": 148}, "with_a_coefficient_of_at_least_100_microvolt_per_K": {"highest_power_factor_over_relaxation_time_1e10_W_per_m_K2_s": {"300 K": 9.0}, "doping_at_that_power_factor_per_cm3": {"300 K": 2e+20}, "seebeck_coefficient_at_that_power_factor_microvolt_per_K": {"300 K": 101}}, "gap_of_these_bands_eV": 0.78}, "structure": {"origin_choice": 2, "cell": {"a": 4.09, "c": 9.109}, "sites": [["La", "2c", 0.25, 0.25, 0.3662], ["Zn", "2a", 0.75, 0.25, 0], ["As", "2c", 0.25, 0.25, 0.8314], ["O", "2b", 0.75, 0.25, 0.5]], "relaxed_in": "r²SCAN", "starting_structure": "a calculated one from the Materials Project"}, "ground_state": {"method": "r²SCAN", "program": "dft", "energy_above_hull_meV_per_atom": 0, "magnetic_order": "none"}, "notes_on_the_results": {"notes": ["The undoped crystal's own electrons and holes change the coefficient by 10 μV/K or more up to 10¹⁸ per cm³ at 900 K, and the second set's often at heavier doping and lower temperature too. Those values hang on the gap, and on giving electrons and holes the same relaxation time. r²SCAN usually makes a gap too narrow. HSE06 gives these bands a gap of 1.21 eV.", "The bands have a gap of 0.78 eV, against a gap of 0.88 eV without spin–orbit coupling. r²SCAN puts empty f bands too low and filled ones too high, so these results would be unreliable if the narrow f bands of La lay near a band edge, which this calculation doesn't tell.", "Within 0.3 eV of their top, the valence bands have maxima at Γ (one valley) and at Γ (one valley, 0.16 eV lower).", "The sums count the calculated bands' states within 1.2 eV of the band edges, with BoltzTraP2's limit on the Fermi function's argument (fd._FD_XMAX) set to 60. For the second set, our script finds the mean squared velocity at each energy in bins of 0.005 meV, on up to eight randomly shifted k-meshes.", "BoltzTraP2 interpolated the bands from 516 k-points that symmetry leaves distinct, and misses further points near the edges by about 1 meV. The crystal's lattice planes lie up to 9.1 Å apart, so each k-point near a band edge was put on a line of 16 across the zone, at right angles to those planes. As a check, the sums were repeated with lines of half as many, and with a Fourier series that is smoother from one line to the next, each time with other random shifts. That changes the given tables of Seebeck coefficients and conductivities by 1% or less, with a coefficient's size taken as at least 86 μV/K and at most 500.", "The undoped values hang on the gap, and the coefficient above all on the assumption that electrons and holes have the same relaxation time. At 600 K they hold only for a perfect crystal, since a real one's defects can outnumber so few carriers. At 300 K so few carriers cross the gap that they aren't given.", "The highest power factor is sought among the dopings of 10¹⁷ to 10²¹ per cm³ that give the coefficient the carriers' own sign, and leave the Fermi level within 0.5 eV of the gap. At 300 K its coefficient is under 100 μV/K in size, so the carriers' own conduction of heat would leave a poor thermoelectric.", "The remaining notes are on the crystal's structure and ground state.", "At its size, the gap in r²SCAN is typically 20 to 40% too narrow, by our tests, and can be under half the real one."]}, "run_times": {"this_property": ["r²SCAN+SOC single point with band energies, 3 runs (8 atoms, 128 k-points): from 10 s (bands at 40 k-points) to 20 s (bands at 98 k-points) on 16 vCPUs (AMD EPYC), summing to 46 s.", "r²SCAN+SOC single point with band energies, 2 runs (8 atoms, 128 k-points, bands at 166 k-points): 2.6 to 3.0 min each on 4 vCPUs (Intel Xeon).", "BoltzTraP2, band interpolation and Boltzmann transport, 3 runs (8 atoms, 6 bands): from 9 s to 11 s (both of those: 516 irreducible k-points) on 4 vCPUs (AMD EPYC), summing to 30 s.", "BoltzTraP2, band interpolation and search for valleys (8 atoms, 6 bands, 190 irreducible k-points): 2 s on 4 vCPUs (Intel Xeon).", "Together these used 37 vCPU-minutes."]}}